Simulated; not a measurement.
{"material": "VH₂ on InP(110)", "family": "metallic compounds on III–V and II–VI semiconductors", "design": {"semiconductor": "InP", "face": "(110)", "contact": "VH2"}, "name": "VH₂ on InP(110)", "semiconductor": "InP", "semiconductor_face": "(110)", "contact": "VH2", "contact_structure": "relaxed from COD 1538936", "contact_space_group": "Fm-3m", "spin": "none, so any magnetic order is left out", "terminating_element": null, "segregated_element": null, "method": "Periodic cells of alternating semiconductor and contact, each with two interfaces and its own orientation of the contact, which takes the strain. The learned potential PET-MAD chose each cell's endings and arrangement. Our DFT code then relaxed all but the semiconductor's middle in r²SCAN (PAW, 480 eV). A barrier joins r²SCAN's Fermi level to the bulk's HSE06 band edges through the electrostatic potential in that middle, with spin–orbit coupling in the valence edge. It and the interface energy are means of the cell's two interfaces. The interface energy is against the bulk semiconductor and the strained contact, whose strain energy is the learned potential's, at the chemical potentials given, which are in the middle of any range that is left free, and against the pure element for any added atoms. That with no reservoir has each cell at the potentials that favour it least, of those that the two crystals allow. A relaxation has settled once its forces are under 0.12 eV/Å and the next step promises under 0.03 eV, or once they are under 0.35 eV/Å and two steps have gained under 0.03 eV.", "check_against_measurements": {"summary": "This method failed its comparison with measurements on such contacts. Against 47 published barriers of cleanly laid contacts on III–V crystals, nearly all pure metals and two on an antimony-covered face, it was 0.30 eV off (root mean square), and 0.19 eV too low on average. The difference between two contacts on one crystal was 0.22 eV off, which is worse than the 0.17 eV of predicting none, though the difference between two semiconductors under one metal did beat that. These compounds, the ordered alloys and interface energies are unchecked. So these values are this method's, and aren't known to be a real contact's.", "properties": {}}, "notes": ["every interface is clean and at 0 K; the search lets the outer 3 to 4 Å of each crystal mix, which for a reactive metal can take up most or all of the contact, as that may be only 11 Å thick", "the search is short and can miss the lowest arrangement, and the barriers have no image lowering or band bending", "the k-mesh is shifted to leave out the zone's centre, so states at a band's very edge aren't sampled; a negative barrier means that the Fermi level lies in the band, and its size is rough", "VASP supplied the band edges' small steps from the k-mesh to the true extrema, and the spin–orbit shift"], "caution": "Some of these results are doubtful; see the notes after them.", "electron_barrier_eV": 0.23, "hole_barrier_eV": 1.11, "hse06_band_gap_eV": 1.34, "interface_energy_J_per_m2": 1.12, "interface_energy_with_no_reservoir_J_per_m2": 1.41, "values_are": "means over the cells", "cells_without_a_result": 0, "barrier_standard_error_eV": 0.07, "barrier_standard_error_is": "from the 0.14 eV by which such a contact's cells usually scatter", "chemical_potentials_against_the_elements_eV": {"In": -0.38, "P": -0.38, "V": -0.35, "H": -0.18}, "cells": [{"contact_face": "(100)", "contact_strains_percent": [5.7, -0.3], "area_angstrom2": 73.9, "formula": "H97In42P45V56", "electron_barrier_eV": 0.32, "hole_barrier_eV": 1.02, "interface_energy_J_per_m2": 0.79, "k_mesh": [4, 2, 1], "largest_force_eV_per_angstrom": 0.125, "relaxation_settled": true, "thickest_mixed_layer_angstrom": 0.0, "contact_atoms": 153, "contact_atoms_over_3.6_angstrom_from_the_semiconductors": 95, "structure_from_the_learned_potential": {"lattice_angstrom": [[0.0, 5.904, 0.0], [-12.523, 0.0, 0.0], [6.223, -0.014, 43.196]], "species": ["H", "H", "H", "H", "H", "H", "H", "H", "H", "H", "H", "H", "H", "H", "H", "H", "V", "V", "V", "V", "V", "V", "V", "V", "H", "H", "H", "H", "H", "H", "H", "H", "H", "H", "H", "H", "H", "H", "H", "H", "V", "V", "V", "V", "V", "V", "V", "V", "P", "P", "P", "P", "P", "In", "In", "In", "In", "In", "In", "P", "P", "P", "P", "In", "P", "P", "In", "In", "In", "In", "In", "P", "P", "P", "In", "In", "In", "P", "P", "P", "In", "In", "In", "P", "P", "P", "In", "In", "In", "P", "P", "P", "In", "In", "In", "P", "P", "P", "In", "In", "In", "P", "P", "P", "In", "In", "In", "P", "P", "P", "P", "P", "P", "In", "In", "In", "In", "In", "P", "P", "In", "P", "P", "P", "P", "In", "In", "In", "In", "In", "In", "P", "P", "P", "P", "H", "V", "V", "V", "V", "V", "V", "V", "V", "H", "H", "H", "H", "H", "H", "H", "H", "H", "H", "H", "H", "H", "H", "H", "H", "V", "V", "V", "V", "V", "V", "V", "V", "H", "H", "H", "H", "H", "H", "H", "H", "H", "H", "H", "H", "H", "H", "H", "H", "V", "V", "V", "V", "V", "V", "V", "V", "H", "H", "H", "H", "H", "H", "H", "H", "H", "H", "H", "H", "H", "H", "H", "H", "V", "V", "V", "V", "V", "V", "V", "V", "H", "H", "H", "H", "H", "H", "H", "H", "H", "H", "H", "H", "H", "H", "H", "H", "V", "V", "V", "V", "V", "V", "V", "V"], "cartesian_positions_angstrom": [[-1.043, 3.782, -18.556], [-7.298, 3.783, -18.556], [-10.433, 3.788, -18.553], [-1.043, 0.869, -18.553], [-7.298, 0.869, -18.552], [-10.433, 0.858, -18.55], [-4.171, 3.763, -18.548], [-4.171, 0.895, -18.547], [-5.732, 5.277, -18.521], [-2.606, 5.277, -18.52], [-11.997, 5.274, -18.507], [-8.864, 5.275, -18.507], [-11.993, 2.324, -18.476], [-8.868, 2.324, -18.475], [-5.725, 2.326, -18.459], [-2.612, 2.326, -18.459], [-4.17, 5.281, -17.566], [-7.291, 5.275, -17.542], [-1.049, 5.276, -17.542], [-10.431, 5.273, -17.521], [-10.431, 2.327, -17.476], [-1.042, 2.33, -17.468], [-7.297, 2.331, -17.468], [-4.169, 2.335, -17.384], [-12.025, 5.266, -16.587], [-8.842, 5.266, -16.587], [-5.737, 5.275, -16.581], [-2.608, 5.275, -16.581], [-4.17, 0.766, -16.492], [-4.169, 3.894, -16.479], [-2.538, 2.329, -16.467], [-5.802, 2.329, -16.467], [-10.43, 0.863, -16.452], [-12.006, 2.327, -16.45], [-8.86, 2.327, -16.449], [-7.285, 0.838, -16.441], [-1.052, 0.838, -16.44], [-10.432, 3.782, -16.437], [-7.287, 3.814, -16.425], [-1.052, 3.813, -16.426], [-12.011, 0.759, -15.457], [-8.849, 0.759, -15.457], [-8.85, 3.876, -15.418], [-12.013, 3.875, -15.418], [-5.72, 0.737, -15.414], [-2.618, 0.735, -15.412], [-5.711, 3.93, -15.375], [-2.627, 3.932, -15.376], [-4.165, 2.326, -14.574], [-10.431, 5.303, -14.344], [-4.167, 5.292, -14.082], [-7.37, 5.3, -14.086], [-0.963, 5.297, -14.088], [-1.078, 2.395, -13.612], [-7.247, 2.397, -13.613], [-10.425, 2.384, -13.565], [-4.171, 0.162, -11.612], [-8.202, 5.742, -11.495], [-0.138, 5.741, -11.494], [-6.316, 1.577, -11.394], [-2.023, 1.576, -11.396], [-10.43, 1.19, -11.354], [-4.171, 4.533, -9.489], [-10.433, 2.845, -9.4], [-8.364, 4.352, -9.378], [-12.501, 4.351, -9.378], [-6.223, 3.011, -9.318], [-2.121, 3.011, -9.321], [0.003, 5.897, -7.309], [-8.349, 5.897, -7.309], [-4.173, 5.902, -7.308], [-6.251, 1.471, -7.298], [-2.093, 1.472, -7.299], [-10.433, 1.453, -7.28], [-10.436, 2.952, -5.218], [-6.262, 2.952, -5.218], [-2.087, 2.952, -5.218], [0.0, 4.428, -5.218], [-8.349, 4.428, -5.218], [-4.174, 4.428, -5.218], [-8.349, 0.0, -3.131], [-4.174, 0.0, -3.131], [0.0, 0.0, -3.131], [-10.436, 1.476, -3.131], [-6.262, 1.476, -3.131], [-2.087, 1.476, -3.131], [-6.262, 2.952, -1.044], [-2.087, 2.952, -1.044], [-10.436, 2.952, -1.044], [-8.349, 4.428, -1.044], [-4.174, 4.428, -1.044], [0.0, 4.428, -1.044], [-4.174, 0.0, 1.044], [0.0, 0.0, 1.044], [-8.349, 0.0, 1.044], [-6.262, 1.476, 1.044], [-2.087, 1.476, 1.044], [-10.436, 1.476, 1.044], [-2.087, 2.952, 3.131], [-10.436, 2.952, 3.131], [-6.262, 2.952, 3.131], [-4.174, 4.428, 3.131], [0.0, 4.428, 3.131], [-8.349, 4.428, 3.131], [0.0, 0.0, 5.218], [-8.349, 0.0, 5.218], [-4.174, 0.0, 5.218], [-2.087, 1.476, 5.218], [-10.436, 1.476, 5.218], [-6.262, 1.476, 5.218], [-4.178, 4.401, 7.277], [-8.364, 4.419, 7.294], [-12.519, 4.422, 7.3], [-6.267, 2.944, 7.308], [-2.092, 2.944, 7.311], [-10.444, 2.944, 7.316], [-8.4, 0.052, 9.316], [-12.492, 0.06, 9.324], [-6.251, 1.387, 9.366], [-2.113, 1.399, 9.378], [-4.179, 5.792, 9.396], [-10.443, 1.582, 9.502], [-4.19, 4.135, 11.348], [-8.308, 4.5, 11.373], [-0.073, 4.521, 11.397], [-6.416, 2.776, 11.477], [-1.96, 2.794, 11.492], [-10.46, 3.102, 11.642], [-7.313, 5.341, 13.556], [-4.125, 5.312, 13.565], [-0.875, 5.308, 13.679], [-7.268, 2.311, 14.062], [-1.162, 2.313, 14.068], [-10.467, 2.324, 14.103], [-4.207, 2.325, 14.342], [-9.183, 5.273, 14.423], [-8.929, 0.958, 15.389], [-5.793, 0.89, 15.405], [-8.919, 3.659, 15.413], [-2.622, 0.895, 15.421], [-5.795, 3.691, 15.439], [-12.046, 1.052, 15.446], [-2.625, 3.684, 15.456], [-12.052, 3.556, 15.478], [-12.026, 5.259, 16.384], [-10.473, 0.82, 16.394], [-10.469, 3.795, 16.408], [-7.36, 0.834, 16.418], [-7.358, 3.772, 16.432], [-4.213, 0.807, 16.434], [-1.078, 0.844, 16.446], [-5.784, 5.252, 16.442], [-4.214, 3.79, 16.448], [-2.63, 5.252, 16.448], [-8.922, 5.261, 16.451], [-1.079, 3.762, 16.461], [-5.803, 2.292, 16.57], [-8.898, 2.304, 16.572], [-2.625, 2.289, 16.591], [-12.044, 2.296, 16.683], [-10.487, 5.262, 17.44], [-1.066, 5.26, 17.466], [-7.352, 5.259, 17.462], [-4.213, 5.253, 17.471], [-4.217, 2.296, 17.517], [-7.346, 2.301, 17.528], [-10.448, 2.307, 17.546], [-1.096, 2.302, 17.572], [-12.033, 5.259, 18.464], [-8.916, 5.259, 18.465], [-2.642, 5.257, 18.47], [-5.781, 5.256, 18.467], [-5.78, 2.304, 18.505], [-2.664, 2.304, 18.516], [-8.894, 2.307, 18.515], [-12.032, 2.307, 18.527], [-10.47, 3.808, 18.545], [-10.47, 0.805, 18.548], [-7.343, 3.796, 18.547], [-4.214, 3.787, 18.548], [-4.214, 0.811, 18.551], [-7.342, 0.811, 18.55], [-1.078, 3.804, 18.562], [-1.079, 0.803, 18.565], [-8.908, 3.794, 19.542], [-5.779, 3.789, 19.538], [-2.651, 3.791, 19.544], [-12.036, 3.794, 19.546], [-8.908, 0.821, 19.545], [-5.779, 0.822, 19.541], [-2.652, 0.821, 19.547], [-12.035, 0.822, 19.548], [-10.47, 3.788, 20.541], [-7.342, 3.786, 20.54], [-4.215, 3.785, 20.541], [-1.081, 3.787, 20.543], [-10.47, 0.83, 20.542], [-7.342, 0.829, 20.541], [-4.215, 0.829, 20.542], [-1.081, 0.828, 20.544], [-8.907, 5.258, 20.604], [-5.778, 5.256, 20.602], [-2.644, 5.256, 20.607], [-12.035, 5.258, 20.606], [-8.904, 2.307, 20.596], [-5.776, 2.305, 20.595], [-2.647, 2.305, 20.599], [-12.036, 2.307, 20.601], [-7.342, 2.31, 21.592], [-4.213, 2.309, 21.593], [-1.082, 2.31, 21.593], [-10.472, 2.311, 21.592], [-7.344, 5.262, 21.604], [-4.213, 5.261, 21.603], [-1.078, 5.262, 21.605], [-10.472, 5.262, 21.604], [-8.908, 2.31, 22.593], [-5.777, 2.309, 22.593], [-2.645, 2.309, 22.594], [-12.035, 2.31, 22.593], [-8.907, 5.263, 22.6], [-5.778, 5.261, 22.599], [-2.644, 5.262, 22.599], [-12.036, 5.263, 22.6], [-7.341, 3.782, 22.655], [-4.209, 3.781, 22.655], [-1.077, 3.782, 22.656], [-10.47, 3.781, 22.654], [-7.341, 0.835, 22.656], [-4.209, 0.834, 22.656], [-1.077, 0.835, 22.657], [-10.47, 0.837, 22.655], [-5.775, 0.842, 23.656], [-2.645, 0.842, 23.656], [-12.033, 0.849, 23.653], [-8.91, 0.85, 23.653], [-5.776, 3.78, 23.653], [-2.646, 3.78, 23.653], [-12.033, 3.776, 23.651], [-8.911, 3.775, 23.652]]}, "structure_relaxed_in_r2scan": {"lattice_angstrom": [[0.0, 5.904, 0.0], [-12.523, 0.0, 0.0], [6.219, 0.016, 43.224]], "species": ["H", "H", "H", "H", "H", "H", "H", "H", "H", "H", "H", "H", "H", "H", "H", "H", "V", "V", "V", "V", "V", "V", "V", "V", "H", "H", "H", "H", "H", "H", "H", "H", "H", "H", "H", "H", "H", "H", "H", "H", "V", "V", "V", "V", "V", "V", "V", "V", "P", "P", "P", "P", "P", "In", "In", "In", "In", "In", "In", "P", "P", "P", "P", "In", "P", "P", "In", "In", "In", "In", "In", "P", "P", "P", "In", "In", "In", "P", "P", "P", "In", "In", "In", "P", "P", "P", "In", "In", "In", "P", "P", "P", "In", "In", "In", "P", "P", "P", "In", "In", "In", "P", "P", "P", "In", "In", "In", "P", "P", "P", "P", "P", "P", "In", "In", "In", "In", "In", "P", "P", "In", "P", "P", "P", "P", "In", "In", "In", "In", "In", "In", "P", "P", "P", "P", "H", "V", "V", "V", "V", "V", "V", "V", "V", "H", "H", "H", "H", "H", "H", "H", "H", "H", "H", "H", "H", "H", "H", "H", "H", "V", "V", "V", "V", "V", "V", "V", "V", "H", "H", "H", "H", "H", "H", "H", "H", "H", "H", "H", "H", "H", "H", "H", "H", "V", "V", "V", "V", "V", "V", "V", "V", "H", "H", "H", "H", "H", "H", "H", "H", "H", "H", "H", "H", "H", "H", "H", "H", "V", "V", "V", "V", "V", "V", "V", "V", "H", "H", "H", "H", "H", "H", "H", "H", "H", "H", "H", "H", "H", "H", "H", "H", "V", "V", "V", "V", "V", "V", "V", "V"], "cartesian_positions_angstrom": [[-1.035, 3.751, -18.524], [-7.302, 3.751, -18.524], [-10.431, 3.734, -18.541], [-1.034, 0.809, -18.527], [-7.303, 0.808, -18.528], [-10.431, 0.806, -18.543], [-4.168, 3.778, -18.543], [-4.168, 0.796, -18.546], [-5.729, 5.234, -18.475], [-2.608, 5.234, -18.476], [-12.013, 5.227, -18.502], [-8.849, 5.227, -18.502], [-12.001, 2.273, -18.46], [-8.861, 2.273, -18.46], [-5.742, 2.281, -18.466], [-2.594, 2.281, -18.466], [-4.168, 5.239, -17.449], [-7.29, 5.233, -17.482], [-1.048, 5.234, -17.483], [-10.432, 5.222, -17.518], [-10.431, 2.265, -17.492], [-1.04, 2.275, -17.48], [-7.298, 2.275, -17.481], [-4.168, 2.288, -17.539], [-11.992, 5.214, -16.599], [-8.87, 5.214, -16.599], [-5.722, 5.241, -16.491], [-2.615, 5.242, -16.491], [-4.168, 0.824, -16.473], [-4.169, 3.76, -16.462], [-2.617, 2.295, -16.448], [-5.72, 2.295, -16.449], [-10.431, 0.781, -16.426], [-11.998, 2.255, -16.412], [-8.863, 2.255, -16.412], [-7.264, 0.797, -16.378], [-1.074, 0.797, -16.378], [-10.431, 3.743, -16.438], [-7.241, 3.762, -16.385], [-1.096, 3.763, -16.385], [-11.983, 0.627, -15.458], [-8.878, 0.626, -15.458], [-8.869, 3.873, -15.473], [-11.992, 3.873, -15.473], [-5.631, 0.753, -15.402], [-2.708, 0.753, -15.401], [-5.619, 3.842, -15.369], [-2.719, 3.843, -15.369], [-4.17, 2.288, -14.254], [-10.431, 5.134, -14.064], [-4.17, 5.255, -14.111], [-7.351, 5.221, -14.042], [-0.988, 5.222, -14.042], [-1.044, 2.386, -13.614], [-7.296, 2.385, -13.615], [-10.432, 2.316, -13.614], [-4.171, 0.195, -11.657], [-8.249, 5.75, -11.5], [-0.094, 5.751, -11.499], [-6.355, 1.563, -11.393], [-1.988, 1.564, -11.393], [-10.433, 1.257, -11.32], [-4.172, 4.541, -9.514], [-10.434, 2.883, -9.379], [-8.367, 4.376, -9.369], [-12.502, 4.376, -9.369], [-6.231, 3.024, -9.338], [-2.114, 3.024, -9.338], [-0.002, 5.914, -7.312], [-8.344, 5.914, -7.312], [-4.173, 5.898, -7.329], [-6.247, 1.483, -7.303], [-2.1, 1.483, -7.303], [-10.435, 1.464, -7.273], [-10.436, 2.952, -5.218], [-6.262, 2.952, -5.218], [-2.087, 2.952, -5.218], [0.0, 4.428, -5.218], [-8.349, 4.428, -5.218], [-4.174, 4.428, -5.218], [-8.349, 0.0, -3.131], [-4.174, 0.0, -3.131], [0.0, 0.0, -3.131], [-10.436, 1.476, -3.131], [-6.262, 1.476, -3.131], [-2.087, 1.476, -3.131], [-6.262, 2.952, -1.044], [-2.087, 2.952, -1.044], [-10.436, 2.952, -1.044], [-8.349, 4.428, -1.044], [-4.174, 4.428, -1.044], [0.0, 4.428, -1.044], [-4.174, 0.0, 1.044], [0.0, 0.0, 1.044], [-8.349, 0.0, 1.044], [-6.262, 1.476, 1.044], [-2.087, 1.476, 1.044], [-10.436, 1.476, 1.044], [-2.087, 2.952, 3.131], [-10.436, 2.952, 3.131], [-6.262, 2.952, 3.131], [-4.174, 4.428, 3.131], [0.0, 4.428, 3.131], [-8.349, 4.428, 3.131], [0.0, 0.0, 5.218], [-8.349, 0.0, 5.218], [-4.174, 0.0, 5.218], [-2.087, 1.476, 5.218], [-10.436, 1.476, 5.218], [-6.262, 1.476, 5.218], [-4.176, 4.414, 7.275], [-8.355, 4.431, 7.298], [-12.513, 4.427, 7.286], [-6.262, 2.954, 7.319], [-2.09, 2.954, 7.321], [-10.432, 2.95, 7.323], [-8.372, 0.056, 9.34], [-12.487, 0.075, 9.306], [-6.242, 1.423, 9.386], [-2.105, 1.425, 9.386], [-4.17, 5.833, 9.383], [-10.423, 1.577, 9.49], [-4.194, 4.218, 11.337], [-8.296, 4.519, 11.411], [-0.067, 4.475, 11.317], [-6.387, 2.819, 11.506], [-1.998, 2.828, 11.511], [-10.445, 3.079, 11.654], [-7.28, 5.355, 13.591], [-4.044, 5.291, 13.61], [-0.659, 5.342, 13.616], [-7.284, 2.281, 14.058], [-1.157, 2.292, 14.058], [-10.481, 2.315, 14.117], [-4.203, 2.18, 14.105], [-9.165, 5.276, 14.424], [-8.942, 0.95, 15.441], [-5.773, 0.913, 15.484], [-8.928, 3.654, 15.458], [-2.628, 0.923, 15.496], [-5.765, 3.601, 15.451], [-12.042, 1.031, 15.468], [-2.65, 3.602, 15.479], [-12.063, 3.579, 15.493], [-12.032, 5.257, 16.398], [-10.482, 0.815, 16.411], [-10.483, 3.79, 16.415], [-7.36, 0.824, 16.419], [-7.336, 3.753, 16.41], [-4.208, 0.806, 16.457], [-1.07, 0.829, 16.453], [-5.768, 5.211, 16.415], [-4.215, 3.737, 16.441], [-2.64, 5.218, 16.426], [-8.914, 5.254, 16.453], [-1.101, 3.76, 16.448], [-5.77, 2.275, 16.594], [-8.904, 2.299, 16.569], [-2.653, 2.276, 16.623], [-12.049, 2.3, 16.657], [-10.48, 5.25, 17.466], [-1.087, 5.243, 17.498], [-7.341, 5.239, 17.479], [-4.215, 5.227, 17.497], [-4.22, 2.28, 17.548], [-7.339, 2.291, 17.509], [-10.452, 2.302, 17.51], [-1.095, 2.297, 17.566], [-12.038, 5.247, 18.469], [-8.909, 5.246, 18.466], [-2.65, 5.237, 18.481], [-5.78, 5.236, 18.471], [-5.789, 2.288, 18.523], [-2.659, 2.289, 18.539], [-8.892, 2.292, 18.508], [-12.027, 2.294, 18.524], [-10.47, 3.791, 18.537], [-10.468, 0.808, 18.535], [-7.34, 3.778, 18.538], [-4.215, 3.774, 18.559], [-4.214, 0.786, 18.558], [-7.343, 0.802, 18.536], [-1.086, 3.791, 18.566], [-1.082, 0.798, 18.563], [-8.904, 3.779, 19.53], [-5.78, 3.775, 19.541], [-2.65, 3.779, 19.552], [-12.037, 3.782, 19.538], [-8.903, 0.804, 19.53], [-5.78, 0.798, 19.539], [-2.649, 0.796, 19.55], [-12.036, 0.804, 19.536], [-10.468, 3.77, 20.546], [-7.345, 3.765, 20.55], [-4.216, 3.766, 20.559], [-1.077, 3.768, 20.559], [-10.468, 0.817, 20.545], [-7.345, 0.816, 20.55], [-4.216, 0.811, 20.558], [-1.076, 0.814, 20.558], [-8.91, 5.244, 20.605], [-5.78, 5.24, 20.613], [-2.643, 5.241, 20.621], [-12.036, 5.246, 20.61], [-8.906, 2.292, 20.606], [-5.781, 2.287, 20.613], [-2.645, 2.288, 20.62], [-12.034, 2.293, 20.611], [-7.346, 2.291, 21.63], [-4.214, 2.289, 21.63], [-1.075, 2.291, 21.633], [-10.47, 2.293, 21.622], [-7.348, 5.242, 21.608], [-4.213, 5.241, 21.62], [-1.073, 5.242, 21.616], [-10.474, 5.246, 21.611], [-8.905, 2.296, 22.63], [-5.779, 2.291, 22.629], [-2.647, 2.291, 22.63], [-12.038, 2.296, 22.631], [-8.911, 5.246, 22.631], [-5.781, 5.242, 22.627], [-2.644, 5.242, 22.629], [-12.034, 5.247, 22.634], [-7.343, 3.767, 22.689], [-4.212, 3.764, 22.687], [-1.079, 3.766, 22.692], [-10.472, 3.772, 22.689], [-7.344, 0.816, 22.687], [-4.212, 0.815, 22.686], [-1.079, 0.817, 22.69], [-10.472, 0.818, 22.688], [-5.779, 0.825, 23.697], [-2.645, 0.825, 23.696], [-12.043, 0.828, 23.703], [-8.902, 0.827, 23.703], [-5.778, 3.755, 23.699], [-2.646, 3.756, 23.699], [-12.044, 3.763, 23.705], [-8.901, 3.764, 23.705]]}}, {"contact_face": "(100)", "contact_strains_percent": [-0.3, -6.0], "area_angstrom2": 49.3, "formula": "H72In26P28V43", "electron_barrier_eV": 0.16, "hole_barrier_eV": 1.17, "interface_energy_J_per_m2": 0.95, "rough_electron_barriers_at_the_semiconductors_upper_and_lower_faces_from_the_field_in_its_middle_eV": [0.32, 0.01], "k_mesh": [4, 4, 1], "largest_force_eV_per_angstrom": 0.087, "relaxation_settled": true, "thickest_mixed_layer_angstrom": 0.2, "contact_atoms": 115, "contact_atoms_over_3.6_angstrom_from_the_semiconductors": 76, "structure_from_the_learned_potential": {"lattice_angstrom": [[0.0, 5.904, 0.0], [-8.349, 0.0, 0.0], [-3.146, -0.359, 41.928]], "species": ["H", "H", "H", "H", "H", "H", "H", "H", "H", "H", "H", "H", "V", "V", "V", "V", "V", "V", "H", "H", "H", "H", "H", "H", "H", "H", "H", "H", "H", "H", "V", "V", "V", "V", "V", "V", "P", "P", "V", "In", "In", "P", "In", "In", "P", "P", "In", "P", "In", "In", "In", "P", "P", "In", "In", "P", "P", "In", "In", "P", "P", "In", "In", "P", "P", "In", "In", "P", "P", "In", "In", "P", "P", "P", "P", "In", "In", "In", "In", "P", "P", "P", "P", "In", "In", "In", "In", "P", "P", "P", "P", "V", "V", "V", "V", "V", "V", "H", "H", "H", "H", "H", "H", "H", "H", "H", "H", "H", "H", "V", "V", "V", "V", "V", "V", "H", "H", "H", "H", "H", "H", "H", "H", "H", "H", "H", "H", "V", "V", "V", "V", "V", "V", "H", "H", "H", "H", "H", "H", "H", "H", "H", "H", "H", "H", "V", "V", "V", "V", "V", "V", "H", "H", "H", "H", "H", "H", "H", "H", "H", "H", "H", "H", "V", "V", "V", "V", "V", "V"], "cartesian_positions_angstrom": [[-5.893, 2.668, -16.745], [-3.11, 2.67, -16.74], [-0.313, 2.666, -16.722], [-0.325, 5.616, -16.688], [-5.92, 5.62, -16.688], [-3.083, 5.622, -16.683], [-4.502, 4.164, -16.652], [-4.502, 1.189, -16.653], [-1.718, 1.175, -16.629], [-7.286, 1.174, -16.626], [-1.717, 4.164, -16.627], [-7.287, 4.157, -16.625], [-4.507, 2.677, -15.643], [-1.721, 2.669, -15.639], [-7.261, 2.666, -15.619], [-4.504, 5.63, -15.6], [-7.312, 5.616, -15.532], [-1.686, 5.622, -15.527], [-4.503, 4.15, -14.602], [-4.518, 1.211, -14.59], [-0.323, 2.649, -14.575], [-3.118, 2.685, -14.54], [-1.708, 4.122, -14.535], [-7.293, 1.204, -14.533], [-1.703, 1.21, -14.53], [-7.284, 4.119, -14.529], [-5.876, 2.676, -14.506], [-5.883, 5.623, -14.444], [-3.12, 5.631, -14.438], [-0.336, 5.608, -14.34], [-3.143, 1.249, -13.449], [-3.149, 4.108, -13.435], [-5.876, 1.204, -13.419], [-5.839, 4.13, -13.408], [-0.333, 3.932, -13.386], [-0.329, 1.365, -13.355], [-1.907, 2.657, -11.999], [-7.046, 2.668, -11.986], [-4.453, 2.852, -11.769], [-4.413, 5.784, -11.485], [-7.542, 5.618, -11.473], [-4.205, 4.31, -9.43], [-1.968, 3.05, -9.446], [-6.351, 2.85, -9.376], [-8.24, 4.547, -9.263], [-2.097, 1.51, -7.383], [-4.161, 5.865, -7.332], [-6.236, 1.443, -7.293], [-0.009, 0.071, -7.212], [-2.087, 2.952, -5.218], [-6.262, 2.952, -5.218], [-4.174, 4.428, -5.218], [0.0, 4.428, -5.218], [0.0, 0.0, -3.131], [-4.174, 0.0, -3.131], [-2.087, 1.476, -3.131], [-6.262, 1.476, -3.131], [-6.262, 2.952, -1.044], [-2.087, 2.952, -1.044], [0.0, 4.428, -1.044], [-4.174, 4.428, -1.044], [-4.174, 0.0, 1.044], [0.0, 0.0, 1.044], [-6.262, 1.476, 1.044], [-2.087, 1.476, 1.044], [-2.087, 2.952, 3.131], [-6.262, 2.952, 3.131], [-4.174, 4.428, 3.131], [0.0, 4.428, 3.131], [0.0, 0.0, 5.218], [-4.174, 0.0, 5.218], [-2.087, 1.476, 5.218], [-6.262, 1.476, 5.218], [-0.02, 4.404, 7.283], [-4.159, 4.404, 7.283], [-6.266, 2.96, 7.314], [-2.091, 2.914, 7.336], [-0.031, 5.907, 9.327], [-4.156, 0.006, 9.326], [-6.268, 1.402, 9.366], [-2.092, 1.495, 9.501], [-4.267, 4.324, 11.298], [-8.271, 4.325, 11.301], [-6.27, 2.686, 11.56], [-2.095, 3.013, 11.622], [-4.78, 5.341, 13.521], [-7.742, 5.336, 13.526], [-2.09, 2.318, 14.14], [-7.636, 2.331, 14.148], [-4.885, 2.336, 14.146], [-2.091, 5.28, 14.239], [-6.263, 0.868, 15.513], [-0.737, 0.886, 15.524], [-3.442, 0.884, 15.526], [-0.736, 3.732, 15.541], [-3.439, 3.733, 15.541], [-6.261, 3.713, 15.551], [-6.263, 5.252, 16.537], [-0.704, 5.263, 16.589], [-3.474, 5.263, 16.592], [-0.713, 2.306, 16.647], [-6.263, 2.291, 16.644], [-3.464, 2.306, 16.648], [-7.66, 0.836, 16.664], [-4.868, 0.836, 16.666], [-7.666, 3.773, 16.675], [-4.86, 3.773, 16.677], [-2.09, 0.845, 16.726], [-2.088, 3.778, 16.734], [-7.653, 5.259, 17.681], [-4.874, 5.259, 17.681], [-2.088, 5.265, 17.737], [-7.659, 2.302, 17.736], [-4.867, 2.301, 17.737], [-2.088, 2.309, 17.755], [-7.656, 3.791, 18.759], [-7.654, 0.818, 18.761], [-4.868, 3.79, 18.759], [-4.87, 0.818, 18.761], [-2.087, 3.789, 18.788], [-2.087, 0.831, 18.788], [-6.263, 5.258, 18.817], [-0.679, 5.26, 18.839], [-3.498, 5.259, 18.839], [-6.263, 2.305, 18.848], [-3.485, 2.308, 18.862], [-0.691, 2.309, 18.863], [-6.262, 0.826, 19.87], [-3.485, 0.829, 19.883], [-0.691, 0.829, 19.884], [-6.263, 3.789, 19.867], [-3.485, 3.789, 19.883], [-0.691, 3.79, 19.884], [-6.259, 2.307, 20.914], [-3.476, 2.307, 20.922], [-0.693, 2.308, 20.923], [-6.259, 5.258, 20.915], [-3.478, 5.259, 20.922], [-0.693, 5.26, 20.923], [-7.647, 0.833, 20.99], [-4.876, 0.832, 20.99], [-2.088, 0.834, 20.992], [-7.647, 3.784, 20.989], [-4.877, 3.783, 20.989], [-2.088, 3.783, 20.991], [-4.869, 5.261, 22.03], [-2.088, 5.261, 22.03], [-7.649, 5.262, 22.03], [-4.869, 2.309, 22.031], [-2.087, 2.309, 22.032], [-7.648, 2.31, 22.033], [-4.86, 0.832, 23.07], [-2.087, 0.832, 23.071], [-7.648, 0.833, 23.07], [-4.861, 3.784, 23.07], [-2.086, 3.783, 23.071], [-7.648, 3.785, 23.071], [-6.257, 5.262, 23.138], [-3.478, 5.259, 23.143], [-0.694, 5.261, 23.137], [-6.258, 2.311, 23.142], [-3.477, 2.306, 23.145], [-0.692, 2.309, 23.141], [-3.474, 3.791, 24.187], [-0.697, 3.797, 24.182], [-6.252, 3.8, 24.182], [-3.473, 0.825, 24.191], [-0.697, 0.824, 24.181], [-6.252, 0.825, 24.181]]}, "structure_relaxed_in_r2scan": {"lattice_angstrom": [[0.0, 5.904, 0.0], [-8.349, 0.0, 0.0], [-3.148, -0.344, 41.979]], "species": ["H", "H", "H", "H", "H", "H", "H", "H", "H", "H", "H", "H", "V", "V", "V", "V", "V", "V", "H", "H", "H", "H", "H", "H", "H", "H", "H", "H", "H", "H", "V", "V", "V", "V", "V", "V", "P", "P", "V", "In", "In", "P", "In", "In", "P", "P", "In", "P", "In", "In", "In", "P", "P", "In", "In", "P", "P", "In", "In", "P", "P", "In", "In", "P", "P", "In", "In", "P", "P", "In", "In", "P", "P", "P", "P", "In", "In", "In", "In", "P", "P", "P", "P", "In", "In", "In", "In", "P", "P", "P", "P", "V", "V", "V", "V", "V", "V", "H", "H", "H", "H", "H", "H", "H", "H", "H", "H", "H", "H", "V", "V", "V", "V", "V", "V", "H", "H", "H", "H", "H", "H", "H", "H", "H", "H", "H", "H", "V", "V", "V", "V", "V", "V", "H", "H", "H", "H", "H", "H", "H", "H", "H", "H", "H", "H", "V", "V", "V", "V", "V", "V", "H", "H", "H", "H", "H", "H", "H", "H", "H", "H", "H", "H", "V", "V", "V", "V", "V", "V"], "cartesian_positions_angstrom": [[-5.904, 2.651, -16.765], [-3.107, 2.651, -16.766], [-0.314, 2.649, -16.754], [-0.332, 5.603, -16.691], [-5.932, 5.603, -16.716], [-3.073, 5.605, -16.718], [-4.5, 4.134, -16.681], [-4.5, 1.174, -16.682], [-1.72, 1.153, -16.642], [-7.288, 1.149, -16.634], [-1.721, 4.159, -16.641], [-7.288, 4.144, -16.633], [-4.51, 2.654, -15.681], [-1.71, 2.657, -15.678], [-7.28, 2.643, -15.657], [-4.503, 5.605, -15.664], [-7.308, 5.597, -15.542], [-1.699, 5.613, -15.53], [-4.508, 4.13, -14.643], [-4.51, 1.181, -14.64], [-0.322, 2.625, -14.587], [-3.118, 2.657, -14.574], [-1.719, 4.109, -14.557], [-7.29, 1.183, -14.53], [-1.708, 1.2, -14.535], [-7.295, 4.102, -14.534], [-5.882, 2.65, -14.539], [-5.867, 5.598, -14.449], [-3.137, 5.606, -14.438], [-0.342, 5.602, -14.315], [-3.165, 1.226, -13.471], [-3.16, 4.079, -13.464], [-5.841, 1.189, -13.459], [-5.842, 4.101, -13.455], [-0.356, 3.917, -13.43], [-0.329, 1.355, -13.371], [-1.922, 2.608, -11.992], [-7.007, 2.608, -11.959], [-4.434, 2.757, -11.83], [-4.396, 5.69, -11.512], [-7.571, 5.589, -11.522], [-4.203, 4.344, -9.376], [-1.973, 3.073, -9.458], [-6.367, 2.933, -9.352], [-8.269, 4.602, -9.276], [-2.096, 1.532, -7.378], [-4.154, 5.892, -7.314], [-6.234, 1.462, -7.294], [-0.01, 0.09, -7.205], [-2.087, 2.952, -5.218], [-6.262, 2.952, -5.218], [-4.174, 4.428, -5.218], [0.0, 4.428, -5.218], [0.0, 0.0, -3.131], [-4.174, 0.0, -3.131], [-2.087, 1.476, -3.131], [-6.262, 1.476, -3.131], [-6.262, 2.952, -1.044], [-2.087, 2.952, -1.044], [0.0, 4.428, -1.044], [-4.174, 4.428, -1.044], [-4.174, 0.0, 1.044], [0.0, 0.0, 1.044], [-6.262, 1.476, 1.044], [-2.087, 1.476, 1.044], [-2.087, 2.952, 3.131], [-6.262, 2.952, 3.131], [-4.174, 4.428, 3.131], [0.0, 4.428, 3.131], [0.0, 0.0, 5.218], [-4.174, 0.0, 5.218], [-2.087, 1.476, 5.218], [-6.262, 1.476, 5.218], [-0.021, 4.422, 7.28], [-4.158, 4.423, 7.28], [-6.264, 2.981, 7.312], [-2.09, 2.929, 7.338], [-0.024, 5.942, 9.324], [-4.157, 0.039, 9.324], [-6.266, 1.435, 9.35], [-2.091, 1.527, 9.495], [-4.276, 4.368, 11.287], [-8.255, 4.368, 11.289], [-6.265, 2.723, 11.55], [-2.092, 3.068, 11.616], [-4.774, 5.333, 13.539], [-7.749, 5.333, 13.538], [-2.093, 2.338, 14.144], [-7.619, 2.272, 14.072], [-4.904, 2.276, 14.072], [-2.09, 5.258, 14.224], [-6.262, 0.84, 15.523], [-0.742, 0.893, 15.532], [-3.436, 0.892, 15.537], [-0.73, 3.713, 15.572], [-3.448, 3.712, 15.576], [-6.261, 3.696, 15.541], [-6.261, 5.232, 16.523], [-0.695, 5.258, 16.565], [-3.481, 5.257, 16.57], [-0.694, 2.293, 16.644], [-6.262, 2.276, 16.639], [-3.479, 2.292, 16.647], [-7.662, 0.826, 16.652], [-4.864, 0.824, 16.655], [-7.652, 3.758, 16.668], [-4.873, 3.758, 16.672], [-2.087, 0.824, 16.702], [-2.088, 3.781, 16.717], [-7.643, 5.247, 17.713], [-4.882, 5.245, 17.717], [-2.086, 5.251, 17.743], [-7.647, 2.296, 17.767], [-4.875, 2.294, 17.768], [-2.085, 2.294, 17.731], [-7.645, 3.781, 18.759], [-7.644, 0.811, 18.761], [-4.876, 3.779, 18.762], [-4.877, 0.811, 18.762], [-2.086, 3.772, 18.766], [-2.086, 0.823, 18.768], [-6.263, 5.248, 18.844], [-0.68, 5.25, 18.834], [-3.491, 5.249, 18.835], [-6.261, 2.297, 18.869], [-3.474, 2.298, 18.847], [-0.699, 2.297, 18.848], [-6.261, 0.82, 19.896], [-3.485, 0.822, 19.872], [-0.687, 0.822, 19.874], [-6.262, 3.774, 19.891], [-3.483, 3.772, 19.872], [-0.687, 3.771, 19.87], [-6.257, 2.299, 20.928], [-3.477, 2.299, 20.925], [-0.698, 2.299, 20.923], [-6.259, 5.249, 20.923], [-3.475, 5.251, 20.919], [-0.697, 5.25, 20.919], [-7.655, 0.824, 21.003], [-4.866, 0.826, 21.005], [-2.086, 0.828, 20.997], [-7.655, 3.776, 21.002], [-4.867, 3.775, 21.003], [-2.085, 3.777, 20.995], [-4.865, 5.252, 22.038], [-2.088, 5.256, 22.055], [-7.652, 5.253, 22.038], [-4.87, 2.301, 22.05], [-2.087, 2.306, 22.053], [-7.65, 2.299, 22.04], [-4.86, 0.825, 23.087], [-2.09, 0.829, 23.093], [-7.654, 0.828, 23.087], [-4.861, 3.779, 23.088], [-2.09, 3.78, 23.093], [-7.654, 3.776, 23.089], [-6.256, 5.255, 23.159], [-3.48, 5.256, 23.177], [-0.695, 5.258, 23.169], [-6.264, 2.305, 23.16], [-3.476, 2.305, 23.172], [-0.69, 2.305, 23.165], [-3.475, 3.782, 24.219], [-0.702, 3.785, 24.212], [-6.254, 3.783, 24.201], [-3.474, 0.828, 24.219], [-0.7, 0.827, 24.212], [-6.254, 0.826, 24.197]]}}, {"contact_face": "(110)", "contact_strains_percent": [-0.3, -0.3], "area_angstrom2": 49.3, "formula": "H69In23P23V35", "electron_barrier_eV": 0.14, "hole_barrier_eV": 1.19, "interface_energy_J_per_m2": 1.34, "k_mesh": [4, 4, 1], "largest_force_eV_per_angstrom": 0.226, "relaxation_settled": true, "thickest_mixed_layer_angstrom": 0.0, "contact_atoms": 104, "contact_atoms_over_3.6_angstrom_from_the_semiconductors": 74, "structure_from_the_learned_potential": {"lattice_angstrom": [[4.174, 5.904, 0.0], [-4.174, 5.904, 0.0], [-4.04, -0.13, 37.326]], "species": ["H", "H", "H", "H", "V", "V", "V", "V", "H", "H", "H", "H", "H", "H", "H", "H", "V", "V", "H", "H", "H", "H", "V", "V", "H", "H", "H", "H", "V", "V", "V", "V", "H", "H", "H", "H", "P", "P", "In", "In", "P", "P", "In", "In", "P", "P", "In", "In", "In", "In", "P", "P", "In", "In", "P", "P", "In", "In", "P", "P", "In", "In", "P", "P", "In", "In", "P", "P", "In", "In", "P", "P", "In", "P", "In", "P", "In", "P", "In", "P", "In", "P", "H", "V", "V", "H", "H", "H", "H", "V", "H", "V", "H", "H", "H", "H", "H", "V", "V", "H", "V", "H", "V", "H", "H", "V", "V", "V", "H", "H", "H", "H", "H", "H", "H", "H", "H", "H", "V", "V", "V", "V", "H", "H", "H", "H", "H", "H", "H", "H", "V", "V", "V", "V", "H", "H", "H", "H", "H", "H", "H", "H", "V", "V", "V", "V", "H", "H", "H", "H"], "cartesian_positions_angstrom": [[-1.029, 7.119, -16.594], [1.094, 7.119, -16.595], [3.146, 7.12, -16.593], [-3.08, 7.119, -16.595], [2.119, 8.606, -16.588], [-2.055, 8.606, -16.59], [-2.056, 5.642, -16.544], [2.12, 5.642, -16.545], [-0.992, 4.17, -16.524], [1.058, 4.17, -16.525], [-0.992, 10.074, -16.526], [1.056, 10.074, -16.527], [-0.979, 8.609, -15.148], [-0.979, 2.705, -15.146], [1.045, 8.611, -15.145], [1.046, 2.708, -15.146], [0.033, 7.124, -15.138], [0.033, 1.22, -15.138], [1.065, 5.652, -15.076], [-0.998, 5.654, -15.076], [-3.11, 5.652, -15.076], [3.176, 5.654, -15.077], [0.031, 4.168, -14.952], [0.031, 10.072, -14.956], [-1.002, 7.191, -13.752], [3.173, 7.19, -13.752], [1.068, 7.188, -13.753], [-3.106, 7.19, -13.753], [-2.053, 8.71, -13.745], [2.122, 8.708, -13.743], [2.12, 5.714, -13.603], [-2.055, 5.715, -13.602], [-0.994, 4.24, -13.407], [1.057, 4.239, -13.408], [1.057, 10.142, -13.411], [-0.993, 10.143, -13.408], [-2.068, 7.522, -11.569], [2.107, 7.521, -11.568], [0.019, 5.972, -11.46], [0.019, 0.067, -11.46], [0.01, 10.359, -9.409], [0.01, 4.456, -9.409], [2.095, 2.981, -9.379], [2.095, 8.885, -9.378], [-2.081, 7.378, -7.32], [2.094, 7.378, -7.32], [0.005, 11.806, -7.294], [0.005, 5.903, -7.294], [-2.087, 8.855, -5.218], [-2.087, 2.952, -5.218], [0.0, 10.331, -5.218], [0.0, 4.428, -5.218], [-4.174, 5.904, -3.131], [0.0, 5.904, -3.131], [-2.087, 7.38, -3.131], [2.087, 7.38, -3.131], [-2.087, 8.855, -1.044], [-2.087, 2.952, -1.044], [0.0, 10.331, -1.044], [0.0, 4.428, -1.044], [-4.174, 5.904, 1.044], [0.0, 5.904, 1.044], [-2.087, 7.38, 1.044], [2.087, 7.38, 1.044], [-2.087, 8.855, 3.131], [-2.087, 2.952, 3.131], [0.0, 10.331, 3.131], [0.0, 4.428, 3.131], [-4.174, 5.904, 5.218], [0.0, 5.904, 5.218], [-2.087, 7.38, 5.218], [2.087, 7.38, 5.218], [2.092, 8.845, 7.278], [0.015, 10.314, 7.282], [2.076, 2.963, 7.325], [-0.015, 4.46, 7.353], [0.037, 0.094, 9.257], [2.029, 7.296, 9.347], [-0.182, 5.852, 9.533], [-2.142, 7.587, 9.581], [-1.374, 3.171, 10.984], [0.03, 10.033, 11.083], [1.141, 4.041, 11.726], [-1.774, 8.636, 11.826], [-2.029, 5.654, 11.857], [-0.814, 7.034, 11.929], [-2.982, 7.161, 11.956], [3.326, 6.868, 12.003], [1.216, 6.813, 12.036], [2.324, 5.361, 12.062], [-0.908, 5.478, 13.254], [0.149, 4.019, 13.289], [1.256, 2.602, 13.332], [-0.892, 2.555, 13.351], [-2.981, 5.516, 13.357], [1.193, 8.444, 13.364], [-0.864, 8.473, 13.38], [0.164, 9.952, 13.397], [0.189, 1.136, 13.385], [1.161, 5.492, 13.408], [0.154, 6.962, 13.394], [3.362, 5.55, 13.466], [-1.912, 5.518, 14.791], [-0.874, 4.041, 14.806], [1.182, 4.04, 14.815], [2.244, 5.505, 14.834], [-1.927, 8.482, 14.842], [2.245, 8.466, 14.844], [1.218, 6.985, 14.85], [1.222, 9.946, 14.868], [3.281, 6.985, 14.856], [-0.88, 9.947, 14.88], [-0.906, 7.003, 14.861], [-2.937, 7.0, 14.861], [3.296, 5.515, 16.322], [-0.874, 2.562, 16.315], [-0.886, 5.515, 16.302], [-0.879, 8.471, 16.326], [0.159, 6.993, 16.307], [0.168, 9.946, 16.349], [0.167, 1.087, 16.307], [0.16, 4.04, 16.301], [1.207, 2.565, 16.324], [1.204, 5.514, 16.318], [1.202, 8.466, 16.323], [-2.951, 5.515, 16.306], [1.208, 6.988, 17.796], [1.212, 9.945, 17.815], [-2.963, 6.988, 17.798], [1.197, 4.039, 17.8], [-1.925, 8.472, 17.797], [2.249, 5.512, 17.806], [2.255, 8.469, 17.784], [-1.919, 5.514, 17.797], [-0.868, 4.04, 17.8], [-0.879, 6.99, 17.799], [-0.878, 9.943, 17.818], [3.297, 6.986, 17.798], [-0.87, 8.466, 19.274], [3.294, 5.512, 19.293], [-0.872, 2.562, 19.267], [-0.88, 5.512, 19.29], [0.165, 4.041, 19.3], [0.166, 6.987, 19.286], [0.168, 9.945, 19.306], [0.166, 1.082, 19.285], [-2.958, 5.513, 19.292], [1.202, 2.562, 19.274], [1.212, 5.511, 19.294], [1.207, 8.465, 19.269]]}, "structure_relaxed_in_r2scan": {"lattice_angstrom": [[4.174, 5.904, 0.0], [-4.174, 5.904, 0.0], [-4.041, -0.163, 37.303]], "species": ["H", "H", "H", "H", "V", "V", "V", "V", "H", "H", "H", "H", "H", "H", "H", "H", "V", "V", "H", "H", "H", "H", "V", "V", "H", "H", "H", "H", "V", "V", "V", "V", "H", "H", "H", "H", "P", "P", "In", "In", "P", "P", "In", "In", "P", "P", "In", "In", "In", "In", "P", "P", "In", "In", "P", "P", "In", "In", "P", "P", "In", "In", "P", "P", "In", "In", "P", "P", "In", "In", "P", "P", "In", "P", "In", "P", "In", "P", "In", "P", "In", "P", "H", "V", "V", "H", "H", "H", "H", "V", "H", "V", "H", "H", "H", "H", "H", "V", "V", "H", "V", "H", "V", "H", "H", "V", "V", "V", "H", "H", "H", "H", "H", "H", "H", "H", "H", "H", "V", "V", "V", "V", "H", "H", "H", "H", "H", "H", "H", "H", "V", "V", "V", "V", "H", "H", "H", "H", "H", "H", "H", "H", "V", "V", "V", "V", "H", "H", "H", "H"], "cartesian_positions_angstrom": [[-1.029, 7.157, -16.593], [1.086, 7.159, -16.591], [3.145, 7.158, -16.592], [-3.09, 7.156, -16.591], [2.118, 8.645, -16.585], [-2.058, 8.642, -16.588], [-2.06, 5.677, -16.557], [2.115, 5.68, -16.558], [-0.991, 4.209, -16.512], [1.052, 4.209, -16.511], [-0.993, 10.113, -16.512], [1.048, 10.112, -16.51], [-1.005, 8.661, -15.1], [-1.002, 2.758, -15.097], [1.058, 8.66, -15.101], [1.06, 2.756, -15.102], [0.026, 7.169, -15.138], [0.026, 1.265, -15.136], [1.078, 5.694, -15.062], [-1.023, 5.694, -15.06], [-3.097, 5.695, -15.06], [3.152, 5.693, -15.06], [0.03, 4.218, -14.982], [0.028, 10.121, -14.98], [-0.989, 7.245, -13.718], [3.182, 7.245, -13.719], [1.045, 7.244, -13.722], [-3.131, 7.245, -13.72], [-2.061, 8.714, -13.662], [2.112, 8.718, -13.663], [2.114, 5.751, -13.579], [-2.058, 5.751, -13.577], [-1.015, 4.284, -13.37], [1.069, 4.282, -13.37], [1.067, 10.189, -13.371], [-1.014, 10.186, -13.37], [-2.069, 7.5, -11.597], [2.104, 7.507, -11.598], [0.023, 5.824, -11.546], [0.016, -0.078, -11.546], [0.012, 10.305, -9.413], [0.013, 4.401, -9.412], [2.1, 2.916, -9.386], [2.099, 8.821, -9.386], [-2.081, 7.354, -7.299], [2.094, 7.355, -7.299], [0.006, 11.778, -7.322], [0.007, 5.875, -7.322], [-2.087, 8.855, -5.218], [-2.087, 2.952, -5.218], [0.0, 10.331, -5.218], [0.0, 4.428, -5.218], [-4.174, 5.904, -3.131], [0.0, 5.904, -3.131], [-2.087, 7.38, -3.131], [2.087, 7.38, -3.131], [-2.087, 8.855, -1.044], [-2.087, 2.952, -1.044], [0.0, 10.331, -1.044], [0.0, 4.428, -1.044], [-4.174, 5.904, 1.044], [0.0, 5.904, 1.044], [-2.087, 7.38, 1.044], [2.087, 7.38, 1.044], [-2.087, 8.855, 3.131], [-2.087, 2.952, 3.131], [0.0, 10.331, 3.131], [0.0, 4.428, 3.131], [-4.174, 5.904, 5.218], [0.0, 5.904, 5.218], [-2.087, 7.38, 5.218], [2.087, 7.38, 5.218], [2.12, 8.834, 7.297], [0.032, 10.313, 7.276], [2.115, 2.925, 7.366], [0.02, 4.438, 7.345], [-0.004, 0.071, 9.286], [2.01, 7.315, 9.384], [-0.152, 5.8, 9.557], [-2.204, 7.563, 9.656], [-1.445, 3.195, 11.078], [-0.044, 9.982, 11.047], [1.112, 4.064, 11.652], [-1.858, 8.658, 11.858], [-1.914, 5.837, 11.741], [-0.739, 7.15, 11.828], [-3.038, 7.187, 11.931], [3.354, 6.843, 11.961], [1.268, 6.829, 12.016], [2.335, 5.371, 12.001], [-0.899, 5.472, 13.176], [0.187, 4.031, 13.332], [1.25, 2.605, 13.351], [-0.908, 2.581, 13.353], [-2.946, 5.528, 13.241], [1.193, 8.476, 13.329], [-0.875, 8.491, 13.365], [0.121, 9.987, 13.397], [0.162, 1.145, 13.398], [1.213, 5.488, 13.394], [0.157, 6.951, 13.347], [3.315, 5.561, 13.443], [-1.917, 5.542, 14.74], [-0.879, 4.062, 14.792], [1.192, 4.053, 14.832], [2.245, 5.53, 14.863], [-1.917, 8.492, 14.875], [2.24, 8.488, 14.866], [1.204, 6.999, 14.832], [1.206, 9.974, 14.833], [3.275, 7.009, 14.859], [-0.886, 9.968, 14.87], [-0.89, 7.005, 14.828], [-2.946, 7.011, 14.843], [3.294, 5.534, 16.324], [-0.88, 2.579, 16.318], [-0.904, 5.526, 16.268], [-0.88, 8.484, 16.333], [0.149, 7.0, 16.299], [0.162, 9.964, 16.329], [0.172, 1.105, 16.308], [0.158, 4.049, 16.302], [1.208, 2.585, 16.326], [1.197, 5.523, 16.321], [1.192, 8.482, 16.324], [-2.942, 5.532, 16.272], [1.204, 7.004, 17.78], [1.202, 9.958, 17.8], [-2.963, 7.004, 17.785], [1.193, 4.05, 17.793], [-1.927, 8.482, 17.796], [2.247, 5.526, 17.799], [2.248, 8.484, 17.781], [-1.926, 5.531, 17.779], [-0.873, 4.054, 17.79], [-0.886, 7.004, 17.781], [-0.877, 9.955, 17.804], [3.29, 7.005, 17.784], [-0.876, 8.478, 19.264], [3.29, 5.526, 19.277], [-0.878, 2.576, 19.256], [-0.892, 5.524, 19.27], [0.161, 4.054, 19.284], [0.16, 6.998, 19.256], [0.164, 9.957, 19.286], [0.164, 1.098, 19.257], [-2.96, 5.526, 19.27], [1.2, 2.576, 19.265], [1.208, 5.525, 19.276], [1.201, 8.476, 19.256]]}}, {"contact_face": "(110)", "contact_strains_percent": [-0.3, -0.3], "area_angstrom2": 73.9, "formula": "H102In36P38V54", "electron_barrier_eV": 0.28, "hole_barrier_eV": 1.06, "interface_energy_J_per_m2": 1.38, "k_mesh": [4, 4, 1], "largest_force_eV_per_angstrom": 0.105, "relaxation_settled": true, "thickest_mixed_layer_angstrom": 1.0, "contact_atoms": 156, "contact_atoms_over_3.6_angstrom_from_the_semiconductors": 103, "structure_from_the_learned_potential": {"lattice_angstrom": [[4.174, 5.904, 0.0], [-8.349, 5.904, 0.0], [-2.805, 3.541, 39.055]], "species": ["H", "H", "H", "H", "H", "H", "H", "H", "V", "V", "H", "V", "V", "H", "V", "V", "H", "H", "H", "V", "V", "H", "H", "H", "H", "V", "V", "H", "V", "H", "H", "H", "H", "H", "V", "H", "H", "V", "H", "H", "H", "V", "H", "V", "H", "V", "V", "P", "P", "P", "V", "In", "H", "P", "In", "In", "P", "P", "In", "In", "In", "P", "P", "P", "In", "In", "In", "P", "In", "In", "In", "P", "P", "P", "In", "In", "In", "P", "P", "P", "In", "In", "In", "P", "P", "P", "In", "In", "In", "P", "P", "P", "In", "In", "In", "P", "P", "P", "In", "In", "In", "P", "P", "P", "P", "In", "In", "In", "P", "P", "In", "P", "In", "P", "P", "In", "In", "In", "P", "P", "P", "In", "P", "V", "H", "H", "H", "V", "H", "H", "H", "V", "H", "H", "H", "V", "H", "V", "V", "H", "H", "V", "H", "V", "H", "H", "V", "V", "H", "V", "H", "H", "H", "H", "H", "H", "V", "H", "V", "H", "H", "V", "H", "H", "H", "H", "V", "V", "V", "V", "H", "H", "H", "H", "H", "H", "V", "V", "V", "V", "V", "V", "H", "H", "H", "H", "H", "H", "H", "H", "H", "H", "H", "H", "V", "V", "V", "V", "V", "V", "H", "H", "H", "H", "H", "H", "H", "H", "H", "H", "H", "H", "V", "V", "V", "V", "V", "V", "H", "H", "H", "H", "H", "H", "H", "H", "H", "H", "H", "H"], "cartesian_positions_angstrom": [[-6.538, 5.101, -16.523], [-7.274, 7.172, -16.517], [2.467, 6.175, -16.525], [-5.173, 10.06, -16.537], [-4.489, 8.076, -16.515], [-3.777, 6.119, -16.465], [-0.995, 7.104, -16.43], [-1.705, 9.084, -16.435], [-4.794, 4.633, -16.438], [-6.23, 8.612, -16.462], [-0.314, 5.162, -16.425], [0.737, 6.647, -16.432], [-0.666, 1.732, -16.429], [0.375, 3.203, -16.428], [-3.428, 9.545, -16.438], [-2.053, 5.632, -16.398], [-3.06, 4.127, -16.351], [-2.403, 2.239, -16.35], [-3.801, 10.675, -15.134], [-6.858, 6.173, -15.107], [2.787, 5.147, -15.097], [-2.436, 6.748, -15.05], [-5.143, 5.625, -15.053], [-0.302, 0.686, -15.034], [1.05, 5.606, -15.004], [-4.146, 7.175, -15.005], [-1.328, 8.163, -14.95], [1.748, 3.639, -14.962], [-0.021, 4.149, -14.921], [-0.996, 2.603, -14.9], [0.453, 7.592, -14.882], [-4.432, 3.704, -14.873], [-1.783, 4.736, -14.846], [-4.715, 8.84, -14.816], [-2.694, 3.178, -14.671], [-5.621, 6.955, -14.101], [-7.232, 7.133, -13.727], [-3.462, 9.598, -13.743], [-6.655, 5.184, -13.714], [-1.755, 9.112, -13.552], [0.402, 3.129, -13.562], [-2.186, 5.931, -13.494], [-0.898, 7.192, -13.475], [0.926, 6.528, -13.454], [-0.349, 5.164, -13.45], [-5.994, 8.604, -13.454], [-0.625, 1.508, -13.432], [2.784, 5.038, -12.76], [-3.855, 7.52, -12.646], [-2.488, 2.452, -12.319], [-0.633, 3.813, -12.275], [-4.575, 4.94, -12.061], [-1.905, 5.09, -11.924], [1.024, 2.108, -11.507], [-7.476, 5.447, -11.37], [-0.602, 6.792, -11.075], [0.01, 4.641, -9.547], [-4.235, 4.505, -9.426], [-2.094, 3.179, -9.414], [2.03, 3.047, -9.337], [-1.921, 8.616, -9.338], [-4.042, 10.118, -9.29], [-2.044, 1.505, -7.425], [-6.284, 7.386, -7.318], [-4.159, 11.772, -7.325], [-4.198, 5.906, -7.303], [0.023, 5.93, -7.288], [-2.088, 7.313, -7.189], [-2.087, 8.855, -5.218], [-6.262, 8.855, -5.218], [-2.087, 2.952, -5.218], [-4.174, 4.428, -5.218], [-4.174, 10.331, -5.218], [0.0, 4.428, -5.218], [-4.174, 5.904, -3.131], [-4.174, 11.807, -3.131], [0.0, 5.904, -3.131], [-2.087, 7.38, -3.131], [-6.262, 7.38, -3.131], [2.087, 7.38, -3.131], [-2.087, 8.855, -1.044], [-6.262, 8.855, -1.044], [-2.087, 2.952, -1.044], [-4.174, 4.428, -1.044], [-4.174, 10.331, -1.044], [0.0, 4.428, -1.044], [-4.174, 5.904, 1.044], [-8.349, 5.904, 1.044], [0.0, 5.904, 1.044], [-2.087, 7.38, 1.044], [-6.262, 7.38, 1.044], [2.087, 7.38, 1.044], [-2.087, 8.855, 3.131], [-6.262, 8.855, 3.131], [-2.087, 2.952, 3.131], [-4.174, 4.428, 3.131], [-4.174, 10.331, 3.131], [0.0, 4.428, 3.131], [-4.174, 5.904, 5.218], [-8.349, 5.904, 5.218], [0.0, 5.904, 5.218], [-2.087, 7.38, 5.218], [-6.262, 7.38, 5.218], [2.087, 7.38, 5.218], [-0.012, 4.394, 7.268], [2.08, 2.957, 7.278], [-2.082, 8.876, 7.295], [-2.108, 2.936, 7.309], [-4.179, 10.334, 7.32], [-4.178, 4.456, 7.355], [-0.03, 5.874, 9.322], [-2.102, 7.387, 9.355], [-0.003, 0.023, 9.389], [-6.281, 7.444, 9.412], [2.057, 7.371, 9.408], [-4.199, 5.944, 9.461], [1.846, 3.041, 11.446], [-2.144, 2.95, 11.539], [-0.199, 4.671, 11.54], [-3.87, 10.245, 11.595], [-4.297, 4.554, 11.601], [-1.351, 8.088, 11.716], [-0.092, 0.166, 12.851], [-2.196, 10.248, 13.487], [-3.128, 8.699, 13.604], [-2.44, 6.677, 13.61], [-5.255, 5.857, 13.655], [-0.651, 6.164, 13.658], [-1.085, 2.835, 13.661], [0.439, 7.682, 13.665], [-5.861, 7.78, 13.745], [-4.795, 9.375, 13.75], [-1.799, 4.724, 13.739], [1.131, 5.71, 13.775], [-4.629, 3.756, 13.776], [-3.56, 5.22, 13.796], [1.729, 3.792, 13.812], [0.653, 2.23, 13.871], [2.223, 7.197, 13.87], [-0.582, 1.509, 14.992], [-1.761, 9.239, 15.098], [-2.764, 7.738, 15.093], [-6.567, 5.227, 15.118], [-5.496, 6.727, 15.162], [-4.508, 8.238, 15.171], [-1.042, 7.222, 15.157], [-0.015, 8.694, 15.154], [-4.142, 11.605, 15.195], [-0.332, 5.22, 15.207], [-1.405, 3.782, 15.208], [-3.142, 4.255, 15.23], [-3.784, 6.27, 15.233], [-7.187, 7.158, 15.252], [0.335, 3.315, 15.259], [-2.47, 2.332, 15.263], [-5.233, 10.168, 15.264], [1.379, 4.738, 15.255], [2.428, 6.11, 15.316], [-2.076, 10.172, 16.626], [-2.432, 6.739, 16.636], [-3.108, 8.681, 16.636], [-0.695, 6.241, 16.646], [-5.874, 7.696, 16.678], [-5.203, 5.741, 16.669], [-4.515, 3.772, 16.657], [0.36, 7.702, 16.664], [0.72, 2.287, 16.699], [2.099, 7.208, 16.698], [-4.846, 9.167, 16.697], [-3.469, 5.258, 16.695], [-1.736, 4.763, 16.689], [-1.027, 2.785, 16.702], [-3.809, 10.641, 16.712], [1.765, 3.753, 16.711], [1.037, 5.736, 16.713], [-0.32, 0.783, 16.734], [-1.374, 3.772, 18.151], [-5.55, 6.718, 18.157], [0.012, 8.696, 18.125], [1.405, 4.745, 18.166], [-4.155, 11.632, 18.187], [-2.765, 7.715, 18.129], [-4.502, 8.192, 18.172], [-0.334, 5.252, 18.143], [-7.284, 7.202, 18.184], [-1.731, 9.198, 18.136], [-3.115, 4.265, 18.163], [2.456, 6.214, 18.176], [-1.031, 7.216, 18.135], [-5.198, 10.153, 18.177], [-3.808, 6.24, 18.163], [-2.424, 2.298, 18.165], [0.364, 3.266, 18.178], [-6.587, 5.234, 18.15], [2.103, 7.214, 19.642], [-2.07, 10.169, 19.636], [-0.683, 6.237, 19.627], [0.717, 2.283, 19.671], [-4.85, 9.172, 19.657], [-3.462, 5.258, 19.645], [-5.206, 5.748, 19.654], [-1.022, 2.779, 19.639], [-3.807, 10.648, 19.666], [-2.423, 6.741, 19.635], [0.366, 7.708, 19.614], [1.765, 3.752, 19.64], [-1.725, 4.762, 19.635], [-5.886, 7.684, 19.659], [-4.506, 3.782, 19.611], [1.056, 5.737, 19.638], [-0.331, 0.806, 19.667], [-3.107, 8.681, 19.637], [1.409, 4.742, 21.109], [-2.768, 7.722, 21.135], [-1.369, 3.774, 21.113], [-4.156, 11.63, 21.156], [-5.544, 6.722, 21.166], [0.014, 8.706, 21.073], [-1.73, 9.195, 21.125], [2.456, 6.21, 21.114], [-4.506, 8.199, 21.154], [-3.113, 4.275, 21.12], [-0.324, 5.255, 21.101], [-7.276, 7.189, 21.138], [-2.418, 2.294, 21.114], [-6.582, 5.246, 21.137], [-1.034, 7.222, 21.098], [0.37, 3.266, 21.134], [-5.196, 10.147, 21.15], [-3.804, 6.237, 21.132]]}, "structure_relaxed_in_r2scan": {"lattice_angstrom": [[4.174, 5.904, 0.0], [-8.349, 5.904, 0.0], [-2.737, 3.568, 39.07]], "species": ["H", "H", "H", "H", "H", "H", "H", "H", "V", "V", "H", "V", "V", "H", "V", "V", "H", "H", "H", "V", "V", "H", "H", "H", "H", "V", "V", "H", "V", "H", "H", "H", "H", "H", "V", "H", "H", "V", "H", "H", "H", "V", "H", "V", "H", "V", "V", "P", "P", "P", "V", "In", "H", "P", "In", "In", "P", "P", "In", "In", "In", "P", "P", "P", "In", "In", "In", "P", "In", "In", "In", "P", "P", "P", "In", "In", "In", "P", "P", "P", "In", "In", "In", "P", "P", "P", "In", "In", "In", "P", "P", "P", "In", "In", "In", "P", "P", "P", "In", "In", "In", "P", "P", "P", "P", "In", "In", "In", "P", "P", "In", "P", "In", "P", "P", "In", "In", "In", "P", "P", "P", "In", "P", "V", "H", "H", "H", "V", "H", "H", "H", "V", "H", "H", "H", "V", "H", "V", "V", "H", "H", "V", "H", "V", "H", "H", "V", "V", "H", "V", "H", "H", "H", "H", "H", "H", "V", "H", "V", "H", "H", "V", "H", "H", "H", "H", "V", "V", "V", "V", "H", "H", "H", "H", "H", "H", "V", "V", "V", "V", "V", "V", "H", "H", "H", "H", "H", "H", "H", "H", "H", "H", "H", "H", "V", "V", "V", "V", "V", "V", "H", "H", "H", "H", "H", "H", "H", "H", "H", "H", "H", "H", "V", "V", "V", "V", "V", "V", "H", "H", "H", "H", "H", "H", "H", "H", "H", "H", "H", "H"], "cartesian_positions_angstrom": [[-6.609, 5.099, -16.529], [-7.335, 7.166, -16.53], [2.387, 6.15, -16.539], [-5.248, 10.059, -16.555], [-4.555, 8.07, -16.502], [-3.873, 6.11, -16.44], [-1.09, 7.09, -16.398], [-1.803, 9.045, -16.39], [-4.877, 4.603, -16.465], [-6.303, 8.61, -16.531], [-0.401, 5.135, -16.451], [0.657, 6.616, -16.439], [-0.735, 1.702, -16.464], [0.304, 3.18, -16.479], [-3.514, 9.552, -16.479], [-2.143, 5.6, -16.391], [-3.142, 4.081, -16.329], [-2.478, 2.207, -16.367], [-3.825, 10.656, -15.13], [-6.886, 6.187, -15.125], [2.739, 5.149, -15.12], [-2.535, 6.588, -15.004], [-5.189, 5.582, -15.016], [-0.333, 0.668, -15.063], [1.013, 5.581, -15.029], [-4.27, 7.173, -15.007], [-1.488, 8.081, -14.91], [1.669, 3.671, -15.072], [-0.058, 4.123, -15.001], [-1.056, 2.596, -14.94], [0.324, 7.551, -14.894], [-4.544, 3.613, -14.869], [-1.827, 4.628, -14.854], [-4.808, 8.865, -14.742], [-2.768, 3.07, -14.753], [-5.667, 6.986, -13.937], [-7.317, 7.227, -13.798], [-3.613, 9.696, -13.662], [-6.78, 5.234, -13.669], [-1.873, 9.315, -13.699], [0.309, 3.132, -13.591], [-2.003, 5.768, -13.449], [-0.845, 7.136, -13.457], [0.89, 6.511, -13.516], [-0.3, 5.073, -13.433], [-6.237, 8.683, -13.602], [-0.719, 1.521, -13.518], [2.707, 5.015, -12.778], [-3.263, 7.597, -12.905], [-2.504, 2.421, -12.273], [-0.557, 3.731, -12.172], [-4.366, 4.819, -12.147], [-1.885, 4.968, -11.891], [1.158, 2.007, -11.542], [-7.459, 5.375, -11.403], [-0.673, 6.76, -11.069], [0.008, 4.613, -9.554], [-4.218, 4.552, -9.432], [-2.102, 3.159, -9.408], [2.061, 3.042, -9.382], [-1.872, 8.652, -9.323], [-4.023, 10.121, -9.276], [-2.052, 1.493, -7.414], [-6.286, 7.406, -7.322], [-4.149, 11.774, -7.327], [-4.197, 5.931, -7.303], [0.018, 5.913, -7.299], [-2.072, 7.32, -7.186], [-2.087, 8.855, -5.218], [-6.262, 8.855, -5.218], [-2.087, 2.952, -5.218], [-4.174, 4.428, -5.218], [-4.174, 10.331, -5.218], [0.0, 4.428, -5.218], [-4.174, 5.904, -3.131], [-4.174, 11.807, -3.131], [0.0, 5.904, -3.131], [-2.087, 7.38, -3.131], [-6.262, 7.38, -3.131], [2.087, 7.38, -3.131], [-2.087, 8.855, -1.044], [-6.262, 8.855, -1.044], [-2.087, 2.952, -1.044], [-4.174, 4.428, -1.044], [-4.174, 10.331, -1.044], [0.0, 4.428, -1.044], [-4.174, 5.904, 1.044], [-8.349, 5.904, 1.044], [0.0, 5.904, 1.044], [-2.087, 7.38, 1.044], [-6.262, 7.38, 1.044], [2.087, 7.38, 1.044], [-2.087, 8.855, 3.131], [-6.262, 8.855, 3.131], [-2.087, 2.952, 3.131], [-4.174, 4.428, 3.131], [-4.174, 10.331, 3.131], [0.0, 4.428, 3.131], [-4.174, 5.904, 5.218], [-8.349, 5.904, 5.218], [0.0, 5.904, 5.218], [-2.087, 7.38, 5.218], [-6.262, 7.38, 5.218], [2.087, 7.38, 5.218], [-0.004, 4.393, 7.266], [2.092, 2.95, 7.293], [-2.069, 8.869, 7.308], [-2.101, 2.936, 7.312], [-4.165, 10.328, 7.312], [-4.171, 4.457, 7.351], [-0.04, 5.869, 9.323], [-2.105, 7.4, 9.383], [0.017, 0.001, 9.393], [-6.265, 7.428, 9.415], [2.074, 7.339, 9.372], [-4.177, 5.909, 9.489], [1.866, 3.071, 11.433], [-2.107, 2.866, 11.533], [-0.214, 4.709, 11.579], [-3.877, 10.332, 11.659], [-4.248, 4.523, 11.653], [-1.359, 8.056, 11.758], [-0.057, 0.259, 12.905], [-2.157, 10.275, 13.494], [-3.12, 8.749, 13.609], [-2.403, 6.693, 13.53], [-5.262, 5.893, 13.631], [-0.615, 6.148, 13.641], [-1.09, 2.855, 13.605], [0.441, 7.701, 13.62], [-5.861, 7.758, 13.697], [-4.853, 9.285, 13.735], [-1.796, 4.767, 13.72], [1.156, 5.73, 13.695], [-4.58, 3.796, 13.786], [-3.559, 5.29, 13.808], [1.734, 3.829, 13.77], [0.691, 2.296, 13.868], [2.24, 7.235, 13.889], [-0.585, 1.634, 15.042], [-1.767, 9.253, 15.07], [-2.783, 7.755, 15.098], [-6.599, 5.24, 15.115], [-5.492, 6.736, 15.183], [-4.504, 8.257, 15.17], [-1.05, 7.202, 15.117], [-0.034, 8.686, 15.198], [-4.156, 11.694, 15.242], [-0.333, 5.234, 15.192], [-1.416, 3.783, 15.213], [-3.156, 4.259, 15.211], [-3.784, 6.286, 15.242], [-7.178, 7.197, 15.232], [0.342, 3.352, 15.26], [-2.489, 2.336, 15.249], [-5.173, 10.207, 15.212], [1.41, 4.756, 15.264], [2.433, 6.157, 15.305], [-2.086, 10.172, 16.642], [-2.44, 6.757, 16.629], [-3.113, 8.687, 16.625], [-0.703, 6.245, 16.665], [-5.866, 7.72, 16.684], [-5.215, 5.75, 16.674], [-4.53, 3.775, 16.664], [0.34, 7.715, 16.678], [0.731, 2.308, 16.692], [2.075, 7.228, 16.721], [-4.836, 9.212, 16.704], [-3.478, 5.253, 16.699], [-1.745, 4.763, 16.691], [-1.038, 2.813, 16.719], [-3.809, 10.685, 16.7], [1.771, 3.777, 16.719], [1.034, 5.752, 16.715], [-0.33, 0.814, 16.766], [-1.386, 3.792, 18.177], [-5.549, 6.733, 18.167], [-0.01, 8.712, 18.141], [1.403, 4.767, 18.176], [-4.157, 11.639, 18.207], [-2.782, 7.729, 18.128], [-4.515, 8.218, 18.173], [-0.337, 5.263, 18.147], [-7.285, 7.22, 18.183], [-1.746, 9.214, 18.145], [-3.128, 4.274, 18.164], [2.454, 6.234, 18.183], [-1.049, 7.234, 18.132], [-5.205, 10.171, 18.189], [-3.82, 6.253, 18.154], [-2.441, 2.318, 18.178], [0.36, 3.285, 18.182], [-6.59, 5.246, 18.155], [2.104, 7.224, 19.649], [-2.09, 10.187, 19.646], [-0.692, 6.256, 19.611], [0.719, 2.293, 19.68], [-4.863, 9.19, 19.671], [-3.476, 5.276, 19.634], [-5.22, 5.765, 19.666], [-1.019, 2.792, 19.649], [-3.822, 10.666, 19.693], [-2.436, 6.756, 19.628], [0.363, 7.722, 19.616], [1.756, 3.772, 19.654], [-1.738, 4.786, 19.641], [-5.894, 7.7, 19.673], [-4.526, 3.802, 19.618], [1.049, 5.752, 19.645], [-0.333, 0.814, 19.69], [-3.126, 8.701, 19.635], [1.405, 4.758, 21.124], [-2.792, 7.729, 21.124], [-1.363, 3.794, 21.115], [-4.171, 11.638, 21.19], [-5.562, 6.732, 21.181], [-0.001, 8.715, 21.081], [-1.748, 9.209, 21.13], [2.448, 6.232, 21.126], [-4.527, 8.211, 21.17], [-3.117, 4.289, 21.11], [-0.326, 5.274, 21.087], [-7.293, 7.197, 21.146], [-2.423, 2.311, 21.117], [-6.601, 5.253, 21.157], [-1.053, 7.242, 21.078], [0.37, 3.273, 21.139], [-5.207, 10.15, 21.178], [-3.825, 6.247, 21.129]]}}], "notes_on_the_results": {"notes": ["in cells 1 and 2 the two interfaces together are rich in the semiconductor's anions, as the search could choose among a face's endings and add atoms; a real contact with fewer to draw on could have another barrier", "at electron barriers under 0.09 eV the Fermi level is inside r²SCAN's own conduction band, whose electrons may hold the barrier up", "the search could add or remove atoms at the chemical potentials given, as if from a reservoir, and the interface energy includes what that gained; had the two crystals been their only source, with pure elements left over, the same cells would give 1.41 J/m², or less if those elements reacted in turn"]}, "run_times": ["structure search with the learned potential PET-MAD, 4 runs (150 to 240 atoms): 1,030 to 1,595 s each on 16 vCPUs (AMD EPYC, Intel Xeon).", "r²SCAN relaxation in our DFT code, 4 runs (150 to 240 atoms): 141 to 519 s each on 16 vCPUs (AMD EPYC, Intel Xeon).", "r²SCAN single point in our DFT code (240 atoms): 643 s on 16 vCPUs (AMD EPYC).", "r²SCAN single point in our DFT code, 2 runs (150 to 169 atoms): 144 to 190 s each on 16 vCPUs (Intel Xeon).", "r²SCAN single point in our DFT code (230 atoms): 148 s on 60 vCPUs (AMD EPYC)."]}